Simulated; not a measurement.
{"formula": "NaIO2F2", "space_group": "Cmcm", "property": "elastic stiffness", "method": {"name": "r²SCAN, from the stresses under strains of about 1% with the atoms relaxed, at 0 K", "program": "dft", "known_error": "In our tests of r²SCAN on semiconductors and insulators without moments, the bulk modulus was typically 6% from the measured one (167 crystals), and the shear modulus 4%, mostly too high (57)."}, "notes": ["The constants are the independent ones, in Voigt's notation, with x along a and y in the plane of a and b.", "The first three moduli are a polycrystal's, as Hill's means of Reuss's and Voigt's bounds, and they give the sound speeds and the Debye temperature. The hydrostatic bulk modulus is a single crystal's, in the limit of zero pressure. The minimum conductivity is Cahill's estimate of what vibrations alone would carry in the same solid fully disordered, at high temperature, and isn't the crystal's.", "An elastically stable crystal can still have unstable vibrations.", "The values leave out spin–orbit coupling.", "The remaining notes are on the crystal's structure and ground state.", "The gap of a halide in r²SCAN is typically 25 to 35% too narrow, by our tests."], "caution": "Some of these results are doubtful; see the notes after them.", "structure": {"cell": {"a": 6.965, "b": 7.29, "c": 7.343}, "sites": [["Na", "4a", 0, 0, 0], ["I", "4c", 0, 0.464, 0.25], ["O", "8f", 0, 0.3112, 0.0606], ["F", "8g", 0.2073, 0.9642, 0.25]], "relaxed_in": "r²SCAN", "starting_structure": "a measured one from the Crystallography Open Database"}, "values": {"bulk_modulus_GPa": 31.6, "shear_modulus_GPa": 13.8, "young_modulus_GPa": 36.2, "poisson_ratio": 0.31, "elastically_stable": true, "elastic_constants_GPa": {"C11": 76.7, "C12": 3.6, "C13": 24.4, "C22": 59.1, "C23": 13.6, "C33": 70.2, "C44": 15.3, "C55": 14.8, "C66": 3.5}, "density_g_per_cm3": 3.92, "hydrostatic_bulk_modulus_GPa": 31.0, "bulk_modulus_bounds_GPa": [31.0, 32.1], "shear_modulus_bounds_GPa": [10.0, 17.7], "universal_anisotropy_index": 3.9, "bulk_over_shear_modulus": 2.28, "young_moduli_along_x_y_z_GPa": [68.2, 56.4, 59.8], "linear_compressibilities_along_x_y_z_per_TPa": [9.8, 14.5, 8.03], "longitudinal_sound_speed_km_per_s": 3.57, "transverse_sound_speed_km_per_s": 1.88, "mean_sound_speed_km_per_s": 2.1, "debye_temperature_K": 251, "minimum_lattice_thermal_conductivity_W_per_m_K": 0.66}, "ground_state": {"method": "r²SCAN", "program": "dft", "energy_above_hull_meV_per_atom": 0, "magnetic_order": "none"}, "notes_on_the_results": {"notes": ["The crystal is so anisotropic that its polycrystal's shear modulus, and what follows from that, is only a rough guide."]}, "run_times": {"this_property": ["r²SCAN relaxation in a fixed cell for the elastic constants, 7 runs (12 atoms, 108 k-points): from 7 s to 17 s (both of those: 6 steps) on 16 vCPUs (AMD EPYC), summing to 75 s."]}}